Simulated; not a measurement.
{"title": "Diffusion of Ni through ScAl, by Sc vacancies", "series": ["Guests in ScAl, on the Sc site", "Ni in intermetallic compounds, on a host atom's site"], "method": "Plane-wave PAW DFT in our DFT code, in a neutral periodic cell of the ideal crystal, of fixed size, at 0 K, with no zero-point energy or spin–orbit coupling. The learned potential PET-OMat-S 1.0 proposed starting structures, and gives none of the values. r²SCAN relaxed them with quicker settings: a 2×2×2 k-mesh, a smearing of 0.2 eV, coarser grids, larger cores for a host's late metals, and plane waves that fade out around 390 eV. r²SCAN's energies are single points at those structures, on a 5×5×5 mesh (interpolated from a coarser one) with that cutoff at 510 eV and a search for lower electronic and magnetic states, and are extrapolated from a smearing of 0.1 eV to none. PBEsol, RPBE and optB86b-vdW gave single points on the coarse mesh, with spin only where r²SCAN has moments and with those structures stretched to each one's own lattice, and take r²SCAN's correction for the mesh.", "search": "The potential found 8 forms and tried 36 paths between them. r²SCAN then made 9 relaxations, screened the saddles that could matter by single points, and made 2 climbing-image elastic bands, from bent starts. No saddle's vibrations were calculated. The search allows one vacancy, within 6.1 Å of the guest, and at most one host atom on a wrong site, so it leaves out clusters of vacancies. This is diffusion through the perfect lattice, while in a real film grain boundaries are often much faster.", "definitions": "The migration barrier is the highest saddle of the lowest path found on which the guest can travel without end, over the defect's lowest form. The pair has to travel as a whole, so the vacancy must also get round the guest, or leave it and come back. A binding energy is positive where the two attract. The activation energies are the highest saddle over the lone guest on its site, with and without the cost of making the vacancy, and hold at low temperature while few guests are paired. But where a vacancy costs less than the binding energy, most guests on these sites are paired in equilibrium, so the one with equilibrium vacancies counts from the pair, and equals the migration barrier. Clusters aren't allowed for. A guest that prefers another sort of site has to pay that difference too. A removed host atom goes to a reservoir at either of two limits. Each is where the host meets that pure element (hexagonal close-packed Sc; face-centred cubic Al) or, if that comes first, where the other element's vacancies cost nothing. Each method has its own limits, which are named as in r²SCAN. These are outer bounds, which ignore antisites, the host's other compounds and any that the guest would form. A relaxation volume is by how much the defect would swell a free crystal, and directions are on the conventional cell's three axes.", "known_errors": "Against measurements, the main method's activation energies with equilibrium vacancies, taken at a pure element's chemical potential or midway between the two and not at these records' narrower limits, were 51% off on average (2.25 eV, and at worst 101% too high, for Mo in MoSi₂) for 10 cases in TiC, ZrC, NbC, NiAl, MoSi₂, TiSi₂, CoSi₂ and TiN, and 9 were too high. That misses our mark for the values. The other functionals erred alike. The cell's size and the search's limits explain a part. The rest, which wasn't tested, is probably that real samples are off stoichiometry, and diffuse by clusters of defects or along boundaries. So diffusion in a real film may be many decades faster. The barrier wasn't checked apart from the other terms. In tests, a final mesh 1.6 times as dense moved 9 barriers by 0.01 eV on average (0.4% of their size, and 0.03 eV at most), and 21 vacancies' formation energies by 0.03 eV on average (1.4% of their size, and 0.13 eV at most). Cells of twice the size moved 14 barriers by 0.09 eV on average (3.0% of their size, and 0.39 eV at most), and 12 vacancies' formation energies by 0.07 eV on average (2.3% of their size, and 0.29 eV at most). VASP in our DFT code's place moved 7 barriers by 0.01 eV on average (0.3% of their size, and 0.02 eV at most), and 4 vacancies' formation energies by 0.01 eV on average (0.3% of their size, and 0.02 eV at most). The search can miss a lower path or form. Of 53 routes that a test searched again, twice as hard and with other potentials, 4 ended with a saddle or a resting form over 0.1 eV lower, and 2 with one that much higher, by up to 23% of the barrier. Binding energies are less sure in proportion. The denser mesh moved 7 of them by 0.03 eV on average (9% of their size, and 0.06 eV at most), and the larger cells moved 10 by 0.04 eV (10%, and 0.14 eV at most).", "doubts": ["Some of these results are doubtful; see the notes after them."], "host": {"name": "ScAl", "structure": "CsCl type", "space_group": "Pm-3m (221)", "r²SCAN lattice constants, Å": [3.371, 3.371, 3.371], "r²SCAN bulk modulus, GPa": 81, "supercell": "108 sites, at least 14.3 Å from their images", "formation energy, eV per atom": {"r²SCAN": -0.49, "PBEsol": -0.47, "RPBE": -0.43, "optB86b-vdW": -0.48}, "r²SCAN mean Bader charges, e": {"Sc": 1.28, "Al": -1.28}, "r²SCAN chemical potentials, in eV from the pure elements'": {"Sc-rich": {"Sc": 0.0, "Al": -0.98}, "Al-rich": {"Sc": -0.98, "Al": 0.0}}}, "values": {"migration barrier, eV": {"r²SCAN": 1.83, "PBEsol": 1.8, "RPBE": 1.57, "optB86b-vdW": 1.71}, "vacancy's formation energy, eV": {"against pure Sc": {"r²SCAN": 1.25, "PBEsol": 1.28, "RPBE": 1.04, "optB86b-vdW": 1.15}, "Sc-rich": {"r²SCAN": 1.25, "PBEsol": 1.28, "RPBE": 1.04, "optB86b-vdW": 1.15}, "Al-rich": {"r²SCAN": 0.26, "PBEsol": 0.35, "RPBE": 0.17, "optB86b-vdW": 0.2}}, "activation energy with equilibrium vacancies, eV": {"Sc-rich": {"r²SCAN": 2.98, "PBEsol": 3.0, "RPBE": 2.52, "optB86b-vdW": 2.76}, "Al-rich": {"r²SCAN": 1.99, "PBEsol": 2.06, "RPBE": 1.65, "optB86b-vdW": 1.81}}, "binding energy of the lowest pair, eV": {"r²SCAN": 0.1, "PBEsol": 0.08, "RPBE": 0.1, "optB86b-vdW": 0.09}, "activation energy at a fixed concentration of vacancies, eV": {"r²SCAN": 1.73, "PBEsol": 1.72, "RPBE": 1.48, "optB86b-vdW": 1.62}, "r²SCAN binding energy of a pair 5.84 Å apart, partly with the quicker settings, eV": -0.43, "the path's highest hop that moves the guest": {"in which": "the guest moves 2.98 Å", "its top over the lowest pair, eV": {"r²SCAN": 1.58, "PBEsol": 1.49, "RPBE": 1.38, "optB86b-vdW": 1.36}}, "directions": "That barrier is for travel in all three dimensions.", "agreement": "r²SCAN, PBEsol, RPBE and optB86b-vdW put the migration barrier from 1.57 to 1.83 eV, a spread of 14% of r²SCAN's value."}, "rates": {"about": "Each is log₁₀ of a rate in s⁻¹, as ν exp(−E/kT) with that functional's energy. ν is 3.9 THz, the frequency in a sine-shaped well of the limiting hop's r²SCAN height, length and mass. That leaves out the entropy and the number of equivalent hops, which can add two or more decades, and an error of 0.1 eV is 0.75 decades at 400 °C.", "one pair's passages over the highest saddle": {"100 °C": {"r²SCAN": -12.1, "PBEsol": -11.7, "RPBE": -8.7, "optB86b-vdW": -10.5}, "400 °C": {"r²SCAN": -1.1, "PBEsol": -0.9, "RPBE": 0.8, "optB86b-vdW": -0.2}, "800 °C": {"r²SCAN": 4.0, "PBEsol": 4.1, "RPBE": 5.2, "optB86b-vdW": 4.6}}}, "the lowest form, in r²SCAN": {"form": "The guest is on a site of Sc, 0.19 Å from its centre. Empty site: Sc (3.2 Å from the guest).", "guest's nearest atoms' distances, Å": {"Al": [2.54, 2.54, 2.54, 2.54, 2.58, 2.58, 2.59, 2.59]}, "guest's Bader charge, e": -1.89, "guest's Bader volume, Å³": 21.2, "guest's moment, μB": 0.0, "relaxation volume, Å³": -21.9, "atoms around the guest (x y z from it, Å)": "Al -1.41 -1.41 1.57; Al -1.41 1.41 1.57; Al 1.42 1.41 1.56; Al 1.42 -1.41 1.57; Al -1.43 -1.43 -1.61; Al -1.43 1.43 -1.61; Al 1.43 1.43 -1.61; Al 1.43 -1.43 -1.61; Sc 0.00 -3.37 -0.08; Sc -3.37 0.00 -0.08; Sc 0.00 3.37 -0.08; Sc 3.38 0.00 -0.08"}, "the highest saddle, in r²SCAN": {"on a hop in which": "an atom of Sc moves 3.56 Å", "that atom's nearest atoms' distances, Å": {"Al": [2.72, 2.72, 2.73, 2.73], "Ni": [3.48]}, "guest's nearest atoms' distances, Å": {"Al": [2.53, 2.53, 2.57, 2.57, 2.59, 2.6, 2.76, 2.77], "Sc": [2.98]}, "guest's Bader charge, e": -1.68, "guest's Bader volume, Å³": 20.8, "guest's moment, μB": 0.0, "relaxation volume, Å³": -12.7, "atoms around the guest (x y z from it, Å)": "Al -1.23 1.85 1.21; Al -1.23 -1.85 1.21; Al 1.54 1.38 1.52; Al 1.54 -1.39 1.52; Al -1.15 1.64 -1.65; Al -1.15 -1.64 -1.65; Al 1.76 1.42 -1.59; Al 1.76 -1.43 -1.59; Sc -2.97 0.00 -0.22; Sc -1.34 0.00 3.21"}, "path": {"about": "Energies here are r²SCAN's with the quicker settings, over form A, which is the lowest with the final ones. These hops can be repeated without end, and each round advances the guest by 1.95 Å along [1 -1 -1] on average.", "forms": {"A": {"energy, eV": 0.0, "form": "The guest is on a site of Sc, 0.19 Å from its centre. Empty site: Sc (3.2 Å from the guest)."}, "B": {"energy, eV": 0.69, "form": "The guest is on a site of Sc, 0.51 Å from its centre. Empty site: Sc (4.3 Å from the guest)."}}, "hops": [{"from": "A", "to": "B", "in which": "an atom of Sc moves 3.56 Å", "top, eV": 1.79}, {"from": "B", "to": "A", "in which": "an atom of Sc moves 3.56 Å", "top, eV": 1.79}, {"from": "A", "to": "A", "in which": "the guest moves 2.98 Å", "top, eV": 1.6}]}, "notes_on_the_results": {"doubts": ["With the lowest pair the whole cell distorts (its far half by 0.10 Å), so that energy may depend much on the cell's size.", "With the highest saddle the whole cell distorts (its far half by 0.17 Å), so that energy may depend much on the cell's size.", "In r²SCAN the guest and a vacancy on the Sc sites still repel by 0.43 eV when 5.84 Å apart. If that comes from the cell's size, that site's solution, binding and activation energies are off by up to as much.", "A host atom's hop limits the path, and atoms can take wrong sites well under its top. Cycles with two host atoms on wrong sites weren't tried, so the barrier is an upper bound."]}, "run_times": ["r²SCAN relaxation of the perfect supercell, in our DFT code (108 atoms): 83 s on 16 vCPUs (AMD EPYC).", "r²SCAN single points at the full cutoff, on the fine mesh with a search for lower electronic states, and on the coarse mesh, in our DFT code, 6 runs (107 to 108 atoms): 33 to 43 s each on one H100.", "single points in PBEsol, RPBE, optB86b-vdW, in our DFT code, 4 runs (107 to 108 atoms): 12 to 28 s each on one H100.", "relaxations of a reference crystal or molecule in each functional, in our DFT code, 8 runs (1 to 2 atoms): 6 to 23 s each on 8 vCPUs (AMD EPYC, AMD EPYC 9755, Intel Xeon).", "a search for forms and paths with the learned potential PET-OMat-S 1.0, which only proposes structures (107 atoms): 379 s on 8 vCPUs (Intel Xeon).", "a stretch of the search for the lowest path, which is many r²SCAN relaxations and elastic bands, in our DFT code (107 atoms): 77 s on one H100.", "a search for single sites' forms with the learned potential PET-OMat-S 1.0, which only proposes structures, 2 runs (107 to 108 atoms): 71 to 115 s each on 4 vCPUs (AMD EPYC, Intel Xeon).", "r²SCAN relaxations of one site, in our DFT code, 2 runs (107 to 108 atoms): 159 to 206 s each on 8 vCPUs (AMD EPYC, AMD EPYC 9755)."]}